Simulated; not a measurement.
{"formula": "Ca5Si2P", "space_group": "I4/mcm", "property": "orbital make-up of the electronic states", "method": {"name": "r²SCAN, with Löwdin's projections of the states", "program": "our DFT code", "known_error": "In our tests on 61 crystals, our DFT code and VASP agreed within 0.05 eV on a centre and 1 point on a share nine times in ten, but another choice of orbitals often changes a share by 10 to 60% of itself, and typically moves a centre by 0.1 eV, or by 0.3 for an early metal's d and 0.7 for a metal's p."}, "notes": ["Our DFT code projects the states on free atoms' orbitals, made orthogonal by Löwdin's method, and our own script averages over energy, so counts and shares are approximate.", "A shell's centre is the mean energy of the middle 80% of its filled states, over all its element's atoms, and its marks are the means around their 10% and 90% points. Its count includes its share of the bonds, so a formally empty shell has one too.", "Energies are from the valence-band top, and states are counted down to −17 eV. A shell may have gaps between its marks, so its centre is a mean and needn't be a level. Weight in a distant band can pull a mark far out, and the centre too.", "The shares of the highest filled and the lowest empty state are means over any states that are degenerate with them. Those within 0.3 eV can differ, since a flatter band nearby can outweigh that state.", "The rest of the states lies in shells that aren't named, such as most elements' outer s, or in no orbital, as between the atoms. At the lowest empty state it is so large that the named shells are a poor description. Most metals' empty p shells aren't projected on, so their neighbours' counts and shares take in part of that weight.", "The empty d shell of Ca is projected on for the shares, and not for the counts.", "The d shell of Ca is wide enough to take in part of the neighbours' states, so its weight in the filled states can be too high.", "The remaining notes are on the crystal's structure and ground state.", "r²SCAN can choose the wrong magnetic order, or give one to a crystal that really has none."], "caution": "The crystal's structure or ground state is in some doubt; see the notes after the results.", "values": {"filled_shells": {"Si 3p": {"electrons_per_atom": 4.1, "centre_eV": -1.81, "lower_mark_eV": -4.0, "upper_mark_eV": -0.6}, "P 3p": {"electrons_per_atom": 4.9, "centre_eV": -2.47, "lower_mark_eV": -3.3, "upper_mark_eV": -1.5}}, "shares_within_0.3_eV_of_the_valence_band_top_percent": {"Ca 3d": 54, "P 3p": 11, "Si 3p": 9, "the rest": 26}, "shares_within_0.3_eV_of_the_conduction_band_bottom_percent": {"Ca 3d": 61, "Si 3p": 4, "P 3p": 2, "the rest": 34}, "shares_of_the_highest_filled_state_percent": {"Ca 3d": 57, "P 3p": 14, "Si 3p": 4, "the rest": 24}, "shares_of_the_lowest_empty_state_percent": {"Ca 3d": 42, "Si 3p": 7, "P 3p": 3, "the rest": 49}}, "structure": {"cell": {"a": 7.593, "c": 14.27}, "sites": [["Ca", "4c", 0, 0, 0], ["Ca", "16l", 0.1743, 0.6743, 0.1449], ["Si", "8h", 0.3859, 0.8859, 0], ["P", "4a", 0, 0, 0.25]], "relaxed_in": "r²SCAN", "starting_structure": "a calculated one from the Alexandria database"}, "ground_state": {"method": "r²SCAN", "program": "our DFT code", "energy_above_hull_meV_per_atom": 30, "magnetic_order": "antiferromagnetic"}, "notes_on_the_results": {"notes": ["The remaining notes are on the crystal's structure and ground state.", "Each spin is spread over several atoms or lies between them. The spin density's absolute value adds up to 0.92 μB per formula unit, and the moments within atomic spheres, without their signs, to 0.24. The state that counts as parallel spins has a net moment of 0.97 μB per formula unit.", "In r²SCAN, a gap as narrow as this crystal's is often half the real one, or less."]}, "run_times": {"this_property": ["Our DFT code, r²SCAN single point with density of states, 2 runs (32 atoms, 48 k-points, 256-point k-mesh for the density of states, spin-polarised): 1.8 to 2.3 min each on 16 vCPUs (Intel Xeon).", "Of these, the runs added for the analysis of the shells (methods run: r²SCAN) used 36 vCPU-minutes.", "A calculation may also rest on runs that weren't added for it."]}}